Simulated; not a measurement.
{"formula": "Ca2CoWO6", "space_group": "P2_1/c", "property": "altermagnetism and spin splitting", "method": {"name": "r²SCAN+U (U = 2.3 eV on Co and 3 eV on W)", "program": "dft", "known_error": "Its classing of a given order agreed with a second analysis for all 137 antiferromagnets in our tests, so it is as sure as the calculated order and structure."}, "notes": ["The values leave out spin–orbit coupling.", "The remaining notes are on the crystal's structure and ground state.", "In our tests on oxides, the gap in r²SCAN with a U missed measured ones by 0.5 eV on average, and was about as often too wide as too narrow.", "r²SCAN+U can choose the wrong magnetic order, or give one to a crystal that really has none."], "structure": {"cell": {"a": 5.405, "b": 5.59, "c": 9.392, "beta": 124.8}, "sites": [["Ca", "4e", 0.2336, 0.0555, 0.7474], ["Co", "2a", 0, 0, 0], ["W", "2d", 0.5, 0, 0.5], ["O", "4e", 0.1677, 0.1923, 0.4549], ["O", "4e", 0.2596, 0.7172, 0.4469], ["O", "4e", 0.3555, 0.0317, 0.2608]], "relaxed_in": "r²SCAN+U (U = 2.3 eV on Co and 3 eV on W)", "starting_structure": "a measured one from the Crystallography Open Database"}, "values": {"is_altermagnet": false, "largest_spin_moment_within_a_sphere_μB": 2.62, "best_other_order_less_best_altermagnet_meV_per_magnetic_atom": -6.8}, "ground_state": {"method": "r²SCAN+U", "program": "dft", "energy_above_hull_meV_per_atom": 0, "magnetic_order": "antiferromagnetic"}, "notes_on_the_results": {"notes": ["In the calculated order, spins are opposed in all of the Co–Co pairs at 5.41 Å and in all at 5.46 Å. The real crystal's pattern can be another.", "It isn't an altermagnet, since a translation takes one spin's atoms to the other's, which makes the two spins' bands the same at every k-point. Of the orders that were searched, the best altermagnet lies 6.8 meV per Co higher. That compares the best order of each sort on the structure and k-points of the search's rougher runs, and so leaves out what each gains by relaxing."]}}